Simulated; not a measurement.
{"formula": "MgHfNb2N4", "space_group": "P2/m", "property": "relaxed structure and formation energy", "method": {"name": "r²SCAN", "program": "dft", "known_error": "On compounds other than oxides and halides in our tests, it missed measured formation enthalpies by 0.06 eV per atom and volumes by 1.6% on average. Its competing phases and elements may have used any of our builds. Put on one zero, their energies agreed within 0.13 meV per atom in nine of ten, but about one magnetic run in fifty ended in another state."}, "notes": ["A learned potential took the relaxation's first steps, and DFT finished it. No distortion of lower symmetry was looked for, except any that an order of spins or orbitals brings, so the crystal may be unstable against one.", "The values with spin–orbit coupling rest on a further run, with no atom moved. All the others leave it out.", "The hull is built from a list of measured and predicted phases of these elements, in the same method. Most of those were relaxed by a learned potential and then loosely by DFT, which in a few left the potential's cell as it was.", "In our tests the cohesive energies of 22 transition metals missed by 0.4 eV per atom on average, and a compound carries its elements' errors in proportion.", "The states at the Fermi level are averaged over about 0.1 eV.", "A label such as Nb1 counts that element's sites, in the structure's order.", "The formation energy is relative to hcp Mg, hcp Hf, bcc Nb and N₂ molecules.", "Our list of phases has no other structure of this formula, so none was compared."], "structure": {"cell": {"a": 5.323, "b": 3.104, "c": 5.5, "beta": 108.8}, "sites": [["Mg", "1a", 0, 0, 0], ["Hf", "1e", 0.5, 0.5, 0], ["Nb", "1f", 0, 0.5, 0.5], ["Nb", "1g", 0.5, 0, 0.5], ["N", "2m", 0.2468, 0, 0.7569], ["N", "2n", 0.2476, 0.5, 0.2473]], "relaxed_in": "r²SCAN", "before_relaxation": {"source": "a calculated one from the Alexandria database", "space_group": "P2/m", "cell": {"a": 5.36, "b": 3.115, "c": 5.545, "beta": 108.69}, "sites": [["Mg", "1a", 0, 0, 0], ["Hf", "1e", 0.5, 0.5, 0], ["Nb", "1f", 0, 0.5, 0.5], ["Nb", "1g", 0.5, 0, 0.5], ["N", "2m", 0.2484, 0, 0.7591], ["N", "2n", 0.2475, 0.5, 0.2453]]}}, "values": {"formation_energy_eV_per_atom": -1.422, "energy_above_hull_meV_per_atom": 100, "cohesive_energy_eV_per_atom": 6.43, "band_gap_eV": 0.0, "states_at_fermi_level_per_eV_per_atom": 0.34, "unenhanced_sommerfeld_coefficient_mJ_per_K2_per_mol_of_atoms": 0.8, "density_g_per_cm3": 8.58, "volume_Å3_per_atom": 10.75, "magnetic_order": "none", "formation_energy_with_spin_orbit_eV_per_atom": -1.421, "band_gap_with_spin_orbit_eV": 0.0, "states_at_fermi_level_with_spin_orbit_per_eV_per_atom": 0.34, "dimensions_of_bonding": 3, "is_polar": false, "nearest_neighbours_Å": {"Mg–N": 2.16, "Hf–N": 2.2, "Nb–N": 2.2}, "neighbours": {"Mg": "6 N (2 at 2.16 and 4 at 2.20 Å) [MgN₆ octahedron]", "Hf": "6 N at 2.20 Å, 4 Mg at 3.08 Å, 2 Hf at 3.10 Å and 6 Nb (2 at 3.15 and 4 at 3.16 Å) [HfN₆ octahedron]", "Nb1": "6 N (2 at 2.20 and 4 at 2.22 Å), 6 Nb (4 at 3.08 and 2 at 3.10 Å), 2 Hf at 3.15 Å and 4 Mg at 3.16 Å [NbN₆ octahedron]", "Nb2": "6 N (4 at 2.22 and 2 at 2.25 Å), 6 Nb (4 at 3.08 and 2 at 3.10 Å), 2 Mg at 3.15 Å and 4 Hf at 3.16 Å [NbN₆ octahedron]", "N1": "1 Mg at 2.16 Å, 2 Hf at 2.20 Å and 3 Nb (2 at 2.22 and 1 at 2.25 Å)", "N2": "1 Hf at 2.20 Å, 2 Mg at 2.20 Å and 3 Nb (1 at 2.20 and 2 at 2.22 Å)"}, "shortest_distances_of_other_pairs_Å": {"Mg–Mg": 3.1}, "lowest_mixture_of_other_formulas": [{"formula": "MgNb2N3", "space_group": "P6_3/mcm", "share_of_atoms": 0.5, "formation_energy_eV_per_atom": -1.381, "structure_is_from": "our own calculations"}, {"formula": "MgHf3N4", "space_group": "Pm-3m", "share_of_atoms": 0.333, "formation_energy_eV_per_atom": -1.826, "structure_is_from": "Alexandria"}, {"formula": "NbN", "space_group": "P-62m", "share_of_atoms": 0.167, "formation_energy_eV_per_atom": -1.338, "structure_is_by_analogy": true}], "energy_above_that_mixture_meV_per_atom": 100}, "notes_on_the_results": {"notes": ["Through its 6 N, Mg shares edges with 2 Mg, 4 Hf and 6 Nb, and corners with 6 Nb. Through its 6 N, Hf shares edges with 4 Mg, 2 Hf and 6 Nb, and corners with 6 Nb. Through its 6 N, Nb1 shares edges with 4 Mg, 2 Hf and 6 Nb, and corners with 6 Hf. Through its 6 N, Nb2 shares edges with 2 Mg, 4 Hf and 6 Nb, and corners with 6 Mg.", "No lower state came from starting with parallel or opposed spins."]}, "run_times": {"relaxation_and_ground_state": ["The learned potential PET-MAD, first guess at the structure, which DFT may not use (8 atoms): 18 s on 4 vCPUs (AMD EPYC).", "r²SCAN single point, 8 runs (8 atoms): from 9 s (384 k-points, light settings) to 27 s (384 k-points, spin-polarised, light settings) on 4 vCPUs (Intel Xeon), summing to 2.2 min.", "r²SCAN single point, 6 runs: from 6 s (8 atoms, 1,008 k-points) to 15 s (16 atoms, 210 k-points, spin-polarised, light settings) on 16 vCPUs, summing to 60 s.", "r²SCAN relaxation, 2 runs (8 atoms): 8 s (420 k-points, 6 steps) and 11 s (1,008 k-points, 4 steps) on 16 vCPUs (AMD EPYC).", "r²SCAN single point with band energies (8 atoms, 490 k-points, bands at 702 k-points): 8 s on 16 vCPUs (AMD EPYC).", "r²SCAN single point with density of states (8 atoms, 250 k-points, 2,000-point k-mesh for the density of states): 8 s on 16 vCPUs (AMD EPYC).", "r²SCAN+SOC single point with density of states (8 atoms, 250 k-points, 2,000-point k-mesh for the density of states): 23 s on 16 vCPUs (AMD EPYC).", "Together these used 42 vCPU-minutes."]}}